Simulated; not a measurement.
{"material": "amorphous AlGaO₃ on monolayer MoTe₂", "family": "amorphous insulators on monolayer channels", "design": {"channel": "MoTe2", "host": "Al", "guest": "Ga", "share": 0.5, "nitrogen": 0}, "what": "one periodic stack of amorphous AlGaO₃ and monolayer MoTe₂, with two interfaces", "formula": "Al34Ga34Mo12H8O106Te24", "method": "A stack is periodic, with one perfect trigonal prismatic sheet of 12 formula units between the two faces of a film of the insulator. The film was melted and quenched alone by the learned potential PET-MAD, with every mass set to 25 u, and four hydrogens on each face, which extra anions balance (two H₂O in an oxide). Restraints kept it within 21 Å, the anions apart, and each hydrogen on an anion near its face. That potential, with D3's dispersion, laid the sheet on the film and set the stack's height. Then r²SCAN+rVV10 relaxed its atoms for up to about eight steps at Γ, and r²SCAN at one other k-point lined up the sheet and the film's middle by the potentials at their atoms. The insulator's edges are medians over 6 cells of the glass alone, which PET-MAD quenched and r²SCAN relaxed. They are from PBE0 with 1/ε∞ of exact exchange, in one snapshot of PET-MAD's zero-point and 300 K vibrations. The sheet is cut from the 2H crystal, as r²SCAN+rVV10 relaxes that. Its edges are the free sheet's in HSE06, each moved as spin–orbit coupling moves r²SCAN's. The code is our DFT code, but for the crystal, the spin–orbit shifts and the glass's ε∞, which are VASP's.", "check_against_measurements": {"summary": "This method failed its check, against 20 barriers for holes by photoemission on MoS₂ and WS₂ of one or more layers. A change of insulator was 1.31 eV off (root mean square), where 0.5 was allowed and predicting no change gives 1.28. The values were 1.0 eV off, and the worst, one each of TiO₂ and ZnO, 2.5 eV. Three changes of channel on silica were 0.95 eV off, against 0.57. Six conduction edges by internal photoemission were from 0.4 eV too low to 1.4 eV too high. These figures are from before hydrogen was tethered to the anions in the melt. The channel's gap, which the barrier for electrons subtracts, is unchecked, as are the density, the permittivity and the bonds.", "properties": {}}, "caveats": ["The barriers rest on the dipoles of the film's faces, which the potential and the assumed amount of hydrogen set, and the standard errors leave that out. The potential feels no long-range field, and nothing keeps a film unpolarised. So a stack's barriers are for the film's middle, between faces whose own can differ by 2 eV. An insulator that is grown on a sheet may meet it quite differently, and its screening of the sheet's gap isn't included.", "A stack has a gap if r²SCAN gives it over 0.3 eV at its one k-point. The others are averaged in, and the mean is unsound if they are the majority.", "By our own rule, a cell is partly crystallised if its cations' strongest Bragg peak is over half a perfect crystal's. Glassy ones have 0.15 to 0.4 of it, and some lie between.", "The hybrid's gaps of these glasses can miss those of real films by about 2 eV either way. Silica's is 9.9 eV against a measured 8.9 (Afanas'ev and Stesmans, 2000).", "The quick quench leaves defects in some films, such as molecules of water, or silicon with under four anions."], "this_stack": {"electron_barrier_ev": 1.064, "hole_barrier_ev": 3.39, "r2scan_gap_at_one_k_point_ev": 1.526}, "mean_of_all_stacks": {"electron_barrier_ev": 0.5, "hole_barrier_ev": 3.954, "percent_with_a_gap": 100.0}, "partly_crystallised": false, "strongest_bragg_peak_of_the_cations": 0.204, "closest_pair_across_without_hydrogen": {"atoms": "Te–O", "angstrom": 3.32}, "hydrogens_on_no_anion": 0, "oxygens_with_two_or_more_hydrogens": 0, "quench_ps": 15.0, "structure_from_learned_potential": {"lattice_angstrom": [[12.271, 0.0, 0.0], [-6.135, 10.627, 0.0], [0.0, 0.0, 26.076]], "sites_fractional": [["Mo", 0.2054, 0.6928, 0.0661], ["Te", 0.872, 0.3587, 0.9962], ["Te", 0.8704, 0.3596, 0.134], ["Mo", 0.3703, 0.0257, 0.0657], ["Te", 0.0385, 0.6924, 0.9965], ["Te", 0.0375, 0.6927, 0.1332], ["Mo", 0.2035, 0.1924, 0.066], ["Te", 0.871, 0.8595, 0.9957], ["Te", 0.8707, 0.859, 0.1345], ["Mo", 0.3724, 0.5282, 0.0672], ["Te", 0.0382, 0.1932, 0.9966], ["Te", 0.037, 0.1923, 0.1347], ["Mo", 0.538, 0.8592, 0.0654], ["Te", 0.2061, 0.5268, 0.9978], ["Te", 0.2041, 0.5261, 0.1358], ["Mo", 0.5404, 0.3612, 0.0665], ["Te", 0.2043, 0.0269, 0.9965], ["Te", 0.203, 0.0252, 0.1346], ["Mo", 0.7052, 0.6929, 0.065], ["Te", 0.3734, 0.3625, 0.9993], ["Te", 0.3714, 0.3584, 0.1347], ["Mo", 0.8717, 0.026, 0.0652], ["Te", 0.5372, 0.6919, 0.9967], ["Te", 0.5411, 0.6947, 0.1349], ["Mo", 0.7047, 0.1926, 0.065], ["Te", 0.3706, 0.859, 0.9969], ["Te", 0.3722, 0.8598, 0.1347], ["Mo", 0.8702, 0.5255, 0.065], ["Te", 0.5374, 0.1932, 0.997], ["Te", 0.5374, 0.1924, 0.1342], ["Mo", 0.0371, 0.86, 0.0652], ["Te", 0.7039, 0.5254, 0.9962], ["Te", 0.7058, 0.5276, 0.1349], ["Mo", 0.0382, 0.3596, 0.0661], ["Te", 0.7047, 0.0257, 0.9963], ["Te", 0.705, 0.0252, 0.1334], ["O", 0.0019, 0.36, 0.364], ["Al", 0.1873, 0.7371, 0.4271], ["O", 0.673, 0.8802, 0.6813], ["O", 0.1947, 0.2403, 0.3557], ["Ga", 0.5916, 0.531, 0.5727], ["Al", 0.8402, 0.3119, 0.3686], ["O", 0.8343, 0.6201, 0.3405], ["O", 0.7271, 0.567, 0.5284], ["O", 0.4619, 0.7098, 0.2521], ["O", 0.7558, 0.3928, 0.7236], ["O", 0.7807, 0.7436, 0.8702], ["Ga", 0.6553, 0.2759, 0.2823], ["O", 0.0871, 0.234, 0.8153], ["Ga", 0.513, 0.4284, 0.7281], ["O", 0.26, 0.5097, 0.781], ["Ga", 0.0608, 0.2622, 0.5114], ["O", 0.9987, 0.8831, 0.3015], ["Al", 0.1238, 0.3941, 0.8182], ["Al", 0.4654, 0.107, 0.6863], ["Al", 0.6842, 0.3789, 0.7867], ["Al", 0.2436, 0.906, 0.526], ["O", 0.6802, 0.6588, 0.2643], ["O", 0.2482, 0.2476, 0.9019], ["O", 0.5516, 0.9258, 0.3635], ["O", 0.492, 0.5741, 0.826], ["Al", 0.1482, 0.0716, 0.5142], ["Al", 0.2884, 0.3705, 0.6903], ["O", 0.0577, 0.5849, 0.312], ["O", 0.721, 0.2051, 0.5312], ["O", 0.429, 0.5183, 0.7091], ["O", 0.7734, 0.1597, 0.3319], ["O", 0.8553, 0.4566, 0.4136], ["O", 0.1099, 0.9005, 0.7414], ["O", 0.895, 0.7054, 0.4479], ["O", 0.7808, 0.8353, 0.324], ["Al", 0.2288, 0.9601, 0.788], ["O", 0.117, 0.5716, 0.4213], ["O", 0.9664, 0.5237, 0.5194], ["Ga", 0.9352, 0.834, 0.8409], ["O", 0.2627, 0.1062, 0.8185], ["O", 0.8652, 0.926, 0.5839], ["Ga", 0.872, 0.9528, 0.5131], ["O", 0.7996, 0.0906, 0.84], ["O", 0.3008, 0.6516, 0.347], ["O", 0.176, 0.9812, 0.5647], ["O", 0.4065, 0.2789, 0.5033], ["Al", 0.2163, 0.7021, 0.6262], ["O", 0.385, 0.7543, 0.6298], ["Ga", 0.927, 0.9884, 0.322], ["O", 0.5166, 0.4542, 0.3441], ["Ga", 0.1479, 0.4986, 0.7295], ["O", 0.8036, 0.3872, 0.315], ["O", 0.4088, 0.4675, 0.2597], ["Al", 0.1042, 0.1245, 0.4048], ["O", 0.1026, 0.7849, 0.3867], ["Ga", 0.581, 0.8032, 0.4838], ["O", 0.2314, 0.4109, 0.5081], ["O", 0.5603, 0.381, 0.6], ["O", 0.3178, 0.2934, 0.7402], ["O", 0.5206, 0.6659, 0.3372], ["Ga", 0.003, 0.0639, 0.6134], ["Al", 0.977, 0.4695, 0.4557], ["O", 0.0923, 0.1518, 0.5577], ["O", 0.8857, 0.103, 0.499], ["Al", 0.8522, 0.3201, 0.7442], ["O", 0.3694, 0.0765, 0.7445], ["O", 0.9312, 0.737, 0.5815], ["O", 0.8781, 0.7799, 0.7738], ["Al", 0.5356, 0.5786, 0.3934], ["O", 0.5407, 0.0085, 0.8095], ["Ga", 0.3626, 0.334, 0.3694], ["O", 0.5595, 0.1567, 0.3314], ["O", 0.1016, 0.8585, 0.8449], ["O", 0.8967, 0.6464, 0.2525], ["O", 0.0748, 0.0085, 0.6607], ["Ga", 0.357, 0.574, 0.298], ["O", 0.3007, 0.3186, 0.6304], ["Ga", 0.339, 0.5674, 0.5418], ["Al", 0.8392, 0.7356, 0.2959], ["O", 0.7406, 0.1973, 0.4189], ["Ga", 0.8035, 0.0361, 0.7018], ["O", 0.7763, 0.1488, 0.7391], ["O", 0.2186, 0.5713, 0.5793], ["O", 0.9642, 0.6307, 0.7151], ["O", 0.1899, 0.4384, 0.308], ["O", 0.1313, 0.444, 0.8801], ["O", 0.7115, 0.1855, 0.2385], ["Al", 0.8129, 0.5759, 0.4043], ["Ga", 0.8762, 0.5801, 0.5605], ["Ga", 0.8232, 0.6242, 0.7415], ["Ga", 0.5154, 0.8629, 0.6684], ["O", 0.4165, 0.9665, 0.5209], ["Ga", 0.14, 0.763, 0.7226], ["O", 0.5167, 0.6978, 0.4293], ["O", 0.6189, 0.6979, 0.7587], ["O", 0.5059, 0.2903, 0.6897], ["O", 0.8466, 0.795, 0.6773], ["O", 0.0443, 0.5863, 0.6142], ["Ga", 0.0086, 0.3058, 0.644], ["O", 0.1938, 0.8291, 0.6588], ["O", 0.7423, 0.5397, 0.8028], ["Ga", 0.1884, 0.9635, 0.633], ["Al", 0.438, 0.6188, 0.7645], ["Al", 0.6361, 0.0858, 0.3708], ["Ga", 0.6324, 0.1209, 0.5839], ["O", 0.0106, 0.4001, 0.7746], ["O", 0.5239, 0.3353, 0.7879], ["Al", 0.358, 0.387, 0.488], ["Al", 0.6968, 0.1164, 0.8043], ["Ga", 0.925, 0.0854, 0.8109], ["Al", 0.0584, 0.4947, 0.565], ["O", 0.4407, 0.7562, 0.7415], ["O", 0.384, 0.2052, 0.3907], ["O", 0.6826, 0.9237, 0.2559], ["Al", 0.1274, 0.9057, 0.3434], ["O", 0.7295, 0.7988, 0.4957], ["Al", 0.8314, 0.7786, 0.6091], ["O", 0.9528, 0.1302, 0.2784], ["Ga", 0.4447, 0.7642, 0.3821], ["O", 0.1387, 0.7927, 0.4806], ["O", 0.6135, 0.1923, 0.6429], ["O", 0.3976, 0.4443, 0.4241], ["O", 0.013, 0.3357, 0.5759], ["O", 0.6623, 0.674, 0.6152], ["O", 0.4477, 0.7404, 0.5297], ["Ga", 0.405, 0.2602, 0.6236], ["O", 0.6155, 0.9636, 0.4715], ["O", 0.5962, 0.3661, 0.2504], ["Ga", 0.7788, 0.0859, 0.2724], ["Ga", 0.4328, 0.8925, 0.7661], ["O", 0.1754, 0.6366, 0.6969], ["Ga", 0.6642, 0.3643, 0.6537], ["Al", 0.909, 0.5508, 0.3034], ["Ga", 0.061, 0.2651, 0.3286], ["Al", 0.469, 0.9536, 0.4601], ["O", 0.3579, 0.094, 0.6361], ["O", 0.9204, 0.133, 0.6502], ["O", 0.9958, 0.0056, 0.8489], ["O", 0.7438, 0.2815, 0.8048], ["Ga", 0.1553, 0.1485, 0.8503], ["O", 0.0889, 0.9765, 0.3956], ["Ga", 0.6773, 0.6558, 0.8179], ["O", 0.9134, 0.0169, 0.7454], ["O", 0.3534, 0.8096, 0.4313], ["Ga", 0.5693, 0.4877, 0.2762], ["Al", 0.7975, 0.178, 0.4801], ["O", 0.6723, 0.5519, 0.7026], ["O", 0.004, 0.9387, 0.4889], ["Al", 0.4096, 0.0919, 0.3592], ["O", 0.4617, 0.5185, 0.5328], ["Ga", 0.9726, 0.9112, 0.7206], ["Al", 0.6306, 0.7752, 0.287], ["O", 0.9322, 0.378, 0.6812], ["O", 0.6708, 0.5824, 0.4234], ["Al", 0.373, 0.2071, 0.7717], ["O", 0.1511, 0.3797, 0.6858], ["O", 0.5636, 0.9578, 0.5993], ["O", 0.4869, 0.9779, 0.7019], ["Al", 0.049, 0.8495, 0.444], ["O", 0.8095, 0.4804, 0.6219], ["Al", 0.7528, 0.673, 0.478], ["O", 0.2819, 0.9884, 0.3256], ["O", 0.9668, 0.1026, 0.3747], ["O", 0.47, 0.0742, 0.4227], ["O", 0.1522, 0.191, 0.466], ["O", 0.2608, 0.8336, 0.7787], ["Al", 0.132, 0.5259, 0.3499], ["Ga", 0.6699, 0.7147, 0.69], ["O", 0.2499, 0.0294, 0.4783], ["Al", 0.9374, 0.5221, 0.6643], ["Al", 0.4179, 0.8469, 0.568], ["O", 0.2539, 0.8, 0.5699], ["O", 0.96, 0.3231, 0.4746], ["Ga", 0.398, 0.1638, 0.4585], ["H", 0.6544, 0.1406, 0.2108], ["H", 0.3764, 0.4484, 0.2252], ["H", 0.9657, 0.6879, 0.2289], ["H", 0.4453, 0.7787, 0.2509], ["H", 0.0951, 0.3785, 0.9052], ["H", 0.3179, 0.2331, 0.9065], ["H", 0.4395, 0.5247, 0.854], ["H", 0.1085, 0.7851, 0.8518]]}, "structure_after_r2scan": {"lattice_angstrom": [[12.271, 0.0, 0.0], [-6.135, 10.627, 0.0], [0.0, 0.0, 26.076]], "sites_fractional": [["Mo", 0.2569, 0.7157, 0.0605], ["Te", 0.9228, 0.3825, 0.9907], ["Te", 0.9223, 0.3822, 0.1289], ["Mo", 0.4206, 0.0481, 0.059], ["Te", 0.0898, 0.7153, 0.9913], ["Te", 0.0887, 0.7159, 0.1285], ["Mo", 0.2556, 0.2148, 0.0597], ["Te", 0.9226, 0.8818, 0.9906], ["Te", 0.9225, 0.8815, 0.1289], ["Mo", 0.4244, 0.5518, 0.0607], ["Te", 0.0879, 0.2152, 0.9915], ["Te", 0.0896, 0.2158, 0.129], ["Mo", 0.591, 0.883, 0.0599], ["Te", 0.2588, 0.5509, 0.9917], ["Te", 0.2565, 0.5493, 0.1299], ["Mo", 0.5929, 0.3846, 0.0598], ["Te", 0.2551, 0.0494, 0.9899], ["Te", 0.2559, 0.049, 0.1289], ["Mo", 0.7561, 0.7144, 0.0595], ["Te", 0.4255, 0.3847, 0.9925], ["Te", 0.424, 0.3825, 0.1282], ["Mo", 0.9221, 0.0483, 0.06], ["Te", 0.59, 0.7161, 0.9906], ["Te", 0.592, 0.7174, 0.1294], ["Mo", 0.757, 0.2146, 0.0594], ["Te", 0.423, 0.8815, 0.9908], ["Te", 0.424, 0.8837, 0.1288], ["Mo", 0.921, 0.5484, 0.0598], ["Te", 0.5901, 0.2159, 0.9906], ["Te", 0.5881, 0.2148, 0.1269], ["Mo", 0.0901, 0.8836, 0.0596], ["Te", 0.7568, 0.5494, 0.9898], ["Te", 0.756, 0.5492, 0.1295], ["Mo", 0.0902, 0.3837, 0.0601], ["Te", 0.7566, 0.0484, 0.99], ["Te", 0.7572, 0.0488, 0.1288], ["O", 0.9915, 0.3531, 0.3652], ["Al", 0.176, 0.7303, 0.4287], ["O", 0.6616, 0.8751, 0.683], ["O", 0.1807, 0.2325, 0.3578], ["Ga", 0.5819, 0.5258, 0.5743], ["Al", 0.83, 0.3056, 0.3689], ["O", 0.824, 0.6134, 0.3415], ["O", 0.7175, 0.5622, 0.53], ["O", 0.4554, 0.7007, 0.2515], ["O", 0.7444, 0.3868, 0.7255], ["O", 0.7707, 0.7427, 0.8715], ["Ga", 0.6457, 0.2693, 0.2824], ["O", 0.0741, 0.2315, 0.8139], ["Ga", 0.5032, 0.4233, 0.7306], ["O", 0.2488, 0.5044, 0.7821], ["Ga", 0.0488, 0.2554, 0.5124], ["O", 0.9873, 0.8768, 0.3034], ["Al", 0.1106, 0.3907, 0.8194], ["Al", 0.4546, 0.1022, 0.6884], ["Al", 0.6758, 0.3752, 0.7892], ["Al", 0.2336, 0.9014, 0.5268], ["O", 0.6691, 0.6502, 0.2659], ["O", 0.2667, 0.2961, 0.8828], ["O", 0.5378, 0.9209, 0.3692], ["O", 0.4794, 0.5616, 0.8266], ["Al", 0.1367, 0.0661, 0.5157], ["Al", 0.2772, 0.3641, 0.6926], ["O", 0.0463, 0.5761, 0.313], ["O", 0.7099, 0.1997, 0.5321], ["O", 0.4185, 0.5119, 0.7114], ["O", 0.7637, 0.1541, 0.3316], ["O", 0.8437, 0.4499, 0.4149], ["O", 0.1015, 0.8984, 0.7427], ["O", 0.8839, 0.6999, 0.4484], ["O", 0.769, 0.8271, 0.3249], ["Al", 0.2169, 0.9535, 0.7907], ["O", 0.1055, 0.5647, 0.4227], ["O", 0.9546, 0.5173, 0.5206], ["Ga", 0.9264, 0.8342, 0.8435], ["O", 0.2529, 0.1, 0.821], ["O", 0.8524, 0.9202, 0.5857], ["Ga", 0.8595, 0.9456, 0.5146], ["O", 0.7856, 0.079, 0.8407], ["O", 0.2897, 0.6454, 0.3473], ["O", 0.1677, 0.9778, 0.566], ["O", 0.3909, 0.2709, 0.5053], ["Al", 0.2047, 0.6974, 0.6273], ["O", 0.3731, 0.7493, 0.6313], ["Ga", 0.9137, 0.9811, 0.3225], ["O", 0.5009, 0.4489, 0.3445], ["Ga", 0.1376, 0.4943, 0.7306], ["O", 0.7928, 0.3813, 0.3161], ["O", 0.3967, 0.4606, 0.2589], ["Al", 0.0881, 0.1164, 0.4062], ["O", 0.0942, 0.7805, 0.3881], ["Ga", 0.5697, 0.7967, 0.4852], ["O", 0.2203, 0.4055, 0.5099], ["O", 0.5501, 0.3754, 0.6013], ["O", 0.3072, 0.2863, 0.7423], ["O", 0.5092, 0.6619, 0.3385], ["Ga", 0.9907, 0.0583, 0.6147], ["Al", 0.9649, 0.4624, 0.4569], ["O", 0.081, 0.1462, 0.5594], ["O", 0.8732, 0.0958, 0.5007], ["Al", 0.8412, 0.3155, 0.7455], ["O", 0.3612, 0.0726, 0.7468], ["O", 0.9201, 0.7328, 0.5841], ["O", 0.871, 0.779, 0.7761], ["Al", 0.5238, 0.5721, 0.3943], ["O", 0.5294, 0.0024, 0.811], ["Ga", 0.3485, 0.3279, 0.3708], ["O", 0.5498, 0.1505, 0.3323], ["O", 0.091, 0.8542, 0.8463], ["O", 0.8893, 0.6423, 0.2535], ["O", 0.0627, 0.0024, 0.6617], ["Ga", 0.3468, 0.5679, 0.2981], ["O", 0.2909, 0.3139, 0.6326], ["Ga", 0.3278, 0.5614, 0.5441], ["Al", 0.8284, 0.7283, 0.2967], ["O", 0.7306, 0.19, 0.4192], ["Ga", 0.7926, 0.0311, 0.7035], ["O", 0.7654, 0.1442, 0.7403], ["O", 0.207, 0.5655, 0.5812], ["O", 0.9526, 0.6269, 0.7169], ["O", 0.1807, 0.4315, 0.31], ["O", 0.1024, 0.4379, 0.8801], ["O", 0.7067, 0.1833, 0.2393], ["Al", 0.8018, 0.5693, 0.4051], ["Ga", 0.868, 0.5766, 0.5626], ["Ga", 0.8137, 0.623, 0.7443], ["Ga", 0.5044, 0.8582, 0.6695], ["O", 0.4058, 0.9603, 0.5211], ["Ga", 0.1288, 0.7584, 0.7242], ["O", 0.5051, 0.6907, 0.4309], ["O", 0.609, 0.696, 0.7615], ["O", 0.4965, 0.2868, 0.6912], ["O", 0.8349, 0.7906, 0.6795], ["O", 0.032, 0.5819, 0.6146], ["Ga", 0.9975, 0.3004, 0.6456], ["O", 0.1818, 0.8237, 0.6601], ["O", 0.7329, 0.5361, 0.8051], ["Ga", 0.1775, 0.9584, 0.6343], ["Al", 0.4269, 0.6125, 0.7665], ["Al", 0.6279, 0.0803, 0.3705], ["Ga", 0.6222, 0.1164, 0.585], ["O", 0.9992, 0.3985, 0.7754], ["O", 0.5152, 0.331, 0.7897], ["Al", 0.3476, 0.3827, 0.4899], ["Al", 0.686, 0.1109, 0.8059], ["Ga", 0.9158, 0.0817, 0.8125], ["Al", 0.0473, 0.4887, 0.5662], ["O", 0.4286, 0.7495, 0.743], ["O", 0.3756, 0.2028, 0.3921], ["O", 0.671, 0.9177, 0.2585], ["Al", 0.1165, 0.9009, 0.345], ["O", 0.7177, 0.7913, 0.497], ["Al", 0.8193, 0.7733, 0.6114], ["O", 0.9432, 0.1243, 0.2791], ["Ga", 0.4328, 0.7557, 0.3831], ["O", 0.1272, 0.7862, 0.4823], ["O", 0.6031, 0.1871, 0.6443], ["O", 0.3858, 0.4386, 0.4258], ["O", 0.0014, 0.3299, 0.5774], ["O", 0.6507, 0.6674, 0.6176], ["O", 0.4364, 0.7339, 0.5315], ["Ga", 0.395, 0.2554, 0.6255], ["O", 0.6055, 0.9581, 0.4746], ["O", 0.5844, 0.3585, 0.252], ["Ga", 0.7697, 0.0814, 0.2713], ["Ga", 0.4216, 0.8866, 0.7675], ["O", 0.1607, 0.6297, 0.6971], ["Ga", 0.6543, 0.359, 0.6553], ["Al", 0.8986, 0.5446, 0.304], ["Ga", 0.05, 0.2586, 0.329], ["Al", 0.4594, 0.9474, 0.4598], ["O", 0.3469, 0.089, 0.6384], ["O", 0.9088, 0.1276, 0.6517], ["O", 0.9935, 0.0081, 0.8503], ["O", 0.7341, 0.2763, 0.8067], ["Ga", 0.1527, 0.1561, 0.8492], ["O", 0.0764, 0.9698, 0.3975], ["Ga", 0.6644, 0.6499, 0.8207], ["O", 0.9029, 0.0124, 0.7468], ["O", 0.3415, 0.8008, 0.4334], ["Ga", 0.5559, 0.4794, 0.2765], ["Al", 0.785, 0.1696, 0.4809], ["O", 0.662, 0.5492, 0.7059], ["O", 0.9924, 0.9316, 0.4912], ["Al", 0.4005, 0.0888, 0.3607], ["O", 0.4513, 0.5131, 0.5348], ["Ga", 0.963, 0.9075, 0.7224], ["Al", 0.62, 0.7673, 0.287], ["O", 0.9204, 0.3729, 0.6821], ["O", 0.6593, 0.5753, 0.4243], ["Al", 0.3637, 0.202, 0.7747], ["O", 0.1402, 0.3742, 0.6874], ["O", 0.5518, 0.9535, 0.6008], ["O", 0.4755, 0.9725, 0.7033], ["Al", 0.0385, 0.8439, 0.4456], ["O", 0.7991, 0.4777, 0.6243], ["Al", 0.7417, 0.6664, 0.479], ["O", 0.2709, 0.9873, 0.3271], ["O", 0.9511, 0.093, 0.3759], ["O", 0.4565, 0.0687, 0.4245], ["O", 0.1366, 0.1832, 0.4673], ["O", 0.2497, 0.8282, 0.7798], ["Al", 0.1216, 0.5189, 0.3511], ["Ga", 0.6586, 0.71, 0.6926], ["O", 0.2368, 0.0229, 0.4792], ["Al", 0.9284, 0.5188, 0.6661], ["Al", 0.4073, 0.842, 0.569], ["O", 0.2438, 0.7964, 0.5715], ["O", 0.9485, 0.3163, 0.4759], ["Ga", 0.3852, 0.1575, 0.4598], ["H", 0.6678, 0.1592, 0.2058], ["H", 0.3779, 0.4589, 0.2228], ["H", 0.9582, 0.6841, 0.2297], ["H", 0.4414, 0.7696, 0.2437], ["H", 0.1335, 0.4068, 0.9067], ["H", 0.3274, 0.2835, 0.9015], ["H", 0.4236, 0.4978, 0.8506], ["H", 0.0982, 0.784, 0.8587]]}, "definitions": "The barrier for holes is the channel's valence edge less the insulator's, and that for electrons is the insulator's conduction edge less the channel's. By our own rule, the glass's valence edge passes over one filled level for every 20 anions, which in oxides usually puts it 0.2 to 0.7 eV under the highest, and with nitrogen can put it further. Its conduction edge passes over up to as many empty levels that are spread over fewer than ten atoms.", "run_times": ["r²SCAN and HSE06 on the channel in our DFT code, 2 runs (3 to 12 atoms): 17 to 235 s each on 16 vCPUs (AMD EPYC, Intel Xeon).", "melt, quench and vibrations of the glass with PET-MAD, 6 runs (125 atoms): 2,563 to 3,198 s each on 4 vCPUs (AMD EPYC).", "r²SCAN relaxation of the glass in our DFT code, 6 runs (125 atoms): 83 to 258 s each on 16 vCPUs (AMD EPYC).", "levels of the glass in our DFT code, once with HSE06 and twice with dielectric-dependent PBE0, 6 runs (125 atoms): 264 to 330 s each on 16 vCPUs (AMD EPYC).", "melt and quench of the film with PET-MAD, 16 runs (182 atoms): 2,465 to 5,825 s each on 4 vCPUs (AMD EPYC).", "relaxation of the sheet on the film with PET-MAD and D3, 16 runs (218 atoms): 410 to 1,453 s each on 4 vCPUs (AMD EPYC).", "r²SCAN+rVV10 relaxation of the stack in our DFT code, 16 runs (218 atoms): 96 to 310 s each on 16 vCPUs (AMD EPYC, Intel Xeon)."]}